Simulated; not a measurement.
{"material": "amorphous Y₀.₉Si₀.₁O₁.₅₅ on monolayer MoS₂", "family": "amorphous insulators on monolayer channels", "design": {"channel": "MoS2", "host": "Y", "guest": "Si", "share": 0.1, "nitrogen": 0}, "what": "one periodic stack of partly crystallised Y₀.₉Si₀.₁O₁.₅₅ and monolayer MoS₂, with two interfaces", "formula": "Mo12Y38H8O69S24Si4", "method": "A stack is periodic, with one perfect trigonal prismatic sheet of 12 formula units between the two faces of a film of the insulator. The film was melted and quenched alone by the learned potential PET-MAD, with every mass set to 25 u, and four hydrogens on each face, which extra anions balance (two H₂O in an oxide). Restraints kept it within 21 Å, the anions apart, and each hydrogen on an anion near its face. That potential, with D3's dispersion, laid the sheet on the film and set the stack's height. Then r²SCAN+rVV10 relaxed its atoms for up to about eight steps at Γ, and r²SCAN at one other k-point lined up the sheet and the film's middle by the potentials at their atoms. The insulator's edges are medians over 6 cells of the glass alone, which PET-MAD quenched and r²SCAN relaxed. They are from PBE0 with 1/ε∞ of exact exchange, in one snapshot of PET-MAD's zero-point and 300 K vibrations. The sheet is cut from the 2H crystal, as r²SCAN+rVV10 relaxes that. Its edges are the free sheet's in HSE06, each moved as spin–orbit coupling moves r²SCAN's. The code is our DFT code, but for the crystal, the spin–orbit shifts and the glass's ε∞, which are VASP's.", "check_against_measurements": {"summary": "This method failed its check, against 20 barriers for holes by photoemission on MoS₂ and WS₂ of one or more layers. A change of insulator was 1.31 eV off (root mean square), where 0.5 was allowed and predicting no change gives 1.28. The values were 1.0 eV off, and the worst, one each of TiO₂ and ZnO, 2.5 eV. Three changes of channel on silica were 0.95 eV off, against 0.57. Six conduction edges by internal photoemission were from 0.4 eV too low to 1.4 eV too high. These figures are from before hydrogen was tethered to the anions in the melt. The channel's gap, which the barrier for electrons subtracts, is unchecked, as are the density, the permittivity and the bonds.", "properties": {}}, "caveats": ["The barriers rest on the dipoles of the film's faces, which the potential and the assumed amount of hydrogen set, and the standard errors leave that out. The potential feels no long-range field, and nothing keeps a film unpolarised. So a stack's barriers are for the film's middle, between faces whose own can differ by 2 eV. An insulator that is grown on a sheet may meet it quite differently, and its screening of the sheet's gap isn't included.", "A stack has a gap if r²SCAN gives it over 0.3 eV at its one k-point. The others are averaged in, and the mean is unsound if they are the majority.", "By our own rule, a cell is partly crystallised if its cations' strongest Bragg peak is over half a perfect crystal's. Glassy ones have 0.15 to 0.4 of it, and some lie between.", "The hybrid's gaps of these glasses can miss those of real films by about 2 eV either way. Silica's is 9.9 eV against a measured 8.9 (Afanas'ev and Stesmans, 2000).", "The quick quench leaves defects in some films, such as molecules of water, or silicon with under four anions."], "this_stack": {"electron_barrier_ev": 3.746, "hole_barrier_ev": 0.186, "r2scan_gap_at_one_k_point_ev": 1.234}, "mean_of_all_stacks": {"electron_barrier_ev": 3.695, "hole_barrier_ev": 0.24, "percent_with_a_gap": 100.0}, "partly_crystallised": true, "strongest_bragg_peak_of_the_cations": 0.579, "closest_pair_across_without_hydrogen": {"atoms": "S–O", "angstrom": 2.75}, "hydrogens_on_no_anion": 0, "oxygens_with_two_or_more_hydrogens": 0, "silicons_with_under_four_anions": 0, "quench_ps": 14.7, "structure_from_learned_potential": {"lattice_angstrom": [[11.0, 0.0, 0.0], [-5.5, 9.526, 0.0], [0.0, 0.0, 23.223]], "sites_fractional": [["Mo", 0.1685, 0.6717, 0.0778], ["S", 0.8366, 0.3397, 0.0109], ["S", 0.8344, 0.3391, 0.1451], ["Mo", 0.336, 0.0049, 0.0771], ["S", 0.002, 0.6705, 0.0109], ["S", 0.0014, 0.6715, 0.1439], ["Mo", 0.1677, 0.1729, 0.0772], ["S", 0.8339, 0.8387, 0.0103], ["S", 0.8342, 0.8377, 0.1441], ["Mo", 0.3349, 0.5044, 0.0777], ["S", 0.0, 0.1716, 0.0108], ["S", 0.0024, 0.1727, 0.1448], ["Mo", 0.5002, 0.8357, 0.0783], ["S", 0.1681, 0.505, 0.011], ["S", 0.1694, 0.5058, 0.145], ["Mo", 0.5023, 0.3392, 0.0764], ["S", 0.1683, 0.005, 0.0103], ["S", 0.1673, 0.0045, 0.1427], ["Mo", 0.6685, 0.6709, 0.0774], ["S", 0.3342, 0.3387, 0.0097], ["S", 0.3356, 0.3386, 0.1439], ["Mo", 0.8363, 0.0052, 0.0784], ["S", 0.5017, 0.6697, 0.0115], ["S", 0.5019, 0.6699, 0.145], ["Mo", 0.6705, 0.1733, 0.0773], ["S", 0.335, 0.838, 0.011], ["S", 0.3348, 0.8394, 0.1451], ["Mo", 0.8351, 0.5047, 0.0774], ["S", 0.5033, 0.1717, 0.0101], ["S", 0.5036, 0.1734, 0.1426], ["Mo", 0.9998, 0.8366, 0.0769], ["S", 0.6695, 0.5062, 0.0098], ["S", 0.6683, 0.505, 0.1438], ["Mo", 0.0012, 0.3387, 0.0781], ["S", 0.668, 0.0027, 0.0129], ["S", 0.6682, 0.0054, 0.1449], ["O", 0.1779, 0.7886, 0.4807], ["Y", 0.3509, 0.6329, 0.4703], ["Y", 0.6099, 0.5253, 0.7516], ["Y", 0.1335, 0.4629, 0.6023], ["O", 0.6816, 0.7319, 0.8659], ["Y", 0.3718, 0.306, 0.5024], ["O", 0.5227, 0.6548, 0.4051], ["O", 0.4214, 0.3974, 0.8292], ["Y", 0.1994, 0.2221, 0.6666], ["O", 0.7466, 0.1701, 0.8963], ["O", 0.7009, 0.6771, 0.3316], ["O", 0.7954, 0.4463, 0.3814], ["O", 0.7662, 0.3365, 0.6514], ["Y", 0.0456, 0.255, 0.498], ["Y", 0.7883, 0.3714, 0.5564], ["O", 0.9943, 0.7297, 0.3742], ["Y", 0.6895, 0.2036, 0.8048], ["O", 0.4917, 0.6416, 0.7685], ["O", 0.6089, 0.4159, 0.2746], ["O", 0.4975, 0.7506, 0.3014], ["O", 0.8393, 0.8351, 0.4552], ["O", 0.9974, 0.3106, 0.3258], ["Y", 0.2314, 0.8687, 0.696], ["O", 0.1267, 0.377, 0.692], ["Y", 0.5279, 0.5379, 0.6097], ["Y", 0.6304, 0.8763, 0.7447], ["Y", 0.8793, 0.8047, 0.8222], ["Y", 0.4305, 0.0114, 0.5282], ["Y", 0.5357, 0.2464, 0.6585], ["O", 0.3661, 0.1141, 0.4683], ["O", 0.4741, 0.5436, 0.5171], ["O", 0.006, 0.928, 0.5542], ["O", 0.3635, 0.6037, 0.6296], ["Y", 0.6836, 0.6081, 0.4777], ["O", 0.2603, 0.6318, 0.8262], ["Y", 0.0034, 0.5726, 0.4348], ["Si", 0.5031, 0.2441, 0.277], ["Y", 0.5463, 0.9794, 0.3168], ["O", 0.8585, 0.5688, 0.5043], ["O", 0.4936, 0.8472, 0.5119], ["Si", 0.6053, 0.7487, 0.3489], ["Y", 0.6742, 0.9928, 0.4545], ["Y", 0.0278, 0.5704, 0.8146], ["O", 0.9959, 0.5548, 0.6011], ["O", 0.4746, 0.7972, 0.9069], ["O", 0.1551, 0.4993, 0.5091], ["O", 0.5838, 0.158, 0.2676], ["O", 0.8399, 0.0272, 0.5208], ["Si", 0.8987, 0.2373, 0.383], ["O", 0.0515, 0.7525, 0.8728], ["Y", 0.8981, 0.5589, 0.6842], ["Y", 0.5999, 0.2432, 0.4145], ["O", 0.7145, 0.5895, 0.6637], ["Y", 0.1636, 0.232, 0.3514], ["O", 0.4485, 0.2304, 0.3452], ["O", 0.2086, 0.2903, 0.571], ["O", 0.8392, 0.5853, 0.7814], ["O", 0.2826, 0.8606, 0.5981], ["Y", 0.4702, 0.8311, 0.6153], ["Y", 0.3575, 0.8697, 0.8514], ["O", 0.4553, 0.1158, 0.863], ["Y", 0.8409, 0.5686, 0.3071], ["O", 0.2237, 0.6426, 0.3935], ["O", 0.9565, 0.7926, 0.2663], ["O", 0.6752, 0.8929, 0.6499], ["O", 0.1855, 0.2094, 0.7673], ["Y", 0.0665, 0.7604, 0.5617], ["O", 0.3045, 0.87, 0.3045], ["O", 0.758, 0.1177, 0.7338], ["O", 0.1552, 0.0193, 0.3588], ["Y", 0.7931, 0.1325, 0.6401], ["O", 0.3073, 0.4427, 0.3179], ["O", 0.5743, 0.2892, 0.755], ["Y", 0.2616, 0.621, 0.3085], ["Y", 0.2895, 0.5882, 0.7277], ["O", 0.965, 0.0782, 0.6749], ["O", 0.5744, 0.9662, 0.8182], ["Si", 0.8625, 0.8922, 0.5226], ["Y", 0.6979, 0.9452, 0.89], ["O", 0.1066, 0.63, 0.7273], ["O", 0.3142, 0.0999, 0.6861], ["O", 0.7332, 0.1569, 0.3723], ["O", 0.0259, 0.5318, 0.2748], ["O", 0.7088, 0.9106, 0.3633], ["O", 0.2535, 0.9314, 0.7866], ["O", 0.0247, 0.0639, 0.2828], ["Y", 0.189, 0.971, 0.269], ["Y", 0.8562, 0.8467, 0.6534], ["Y", 0.4979, 0.4556, 0.3508], ["O", 0.6554, 0.1697, 0.4939], ["Y", 0.9799, 0.1908, 0.7671], ["Y", 0.4492, 0.613, 0.8623], ["O", 0.9278, 0.2818, 0.572], ["O", 0.5501, 0.4094, 0.4368], ["O", 0.9533, 0.128, 0.4023], ["Y", 0.9234, 0.8899, 0.3628], ["O", 0.9408, 0.34, 0.4379], ["O", 0.9253, 0.3454, 0.8094], ["O", 0.482, 0.978, 0.4049], ["O", 0.8785, 0.0075, 0.8295], ["O", 0.0189, 0.7892, 0.6589], ["O", 0.4371, 0.3939, 0.6826], ["O", 0.7784, 0.7933, 0.7425], ["O", 0.5654, 0.0758, 0.6104], ["O", 0.2319, 0.3134, 0.4382], ["O", 0.4102, 0.8205, 0.7073], ["Y", 0.3475, 0.1606, 0.785], ["O", 0.5529, 0.3525, 0.5715], ["O", 0.3543, 0.1766, 0.243], ["Y", 0.2512, 0.9052, 0.4021], ["O", 0.7406, 0.754, 0.5587], ["H", 0.9762, 0.0849, 0.2536], ["H", 0.9926, 0.3859, 0.3034], ["H", 0.0181, 0.5141, 0.2338], ["H", 0.9063, 0.811, 0.2366], ["H", 0.4818, 0.1652, 0.899], ["H", 0.8431, 0.2421, 0.9011], ["H", 0.3304, 0.3621, 0.8096], ["H", 0.0339, 0.7384, 0.9136]]}, "structure_after_r2scan": {"lattice_angstrom": [[11.0, 0.0, 0.0], [-5.5, 9.526, 0.0], [0.0, 0.0, 23.223]], "sites_fractional": [["Mo", 0.1669, 0.6733, 0.0765], ["S", 0.8338, 0.3405, 0.0088], ["S", 0.8317, 0.3387, 0.144], ["Mo", 0.334, 0.0063, 0.0762], ["S", 0.9994, 0.672, 0.0098], ["S", 0.999, 0.6721, 0.1433], ["Mo", 0.1668, 0.1735, 0.0766], ["S", 0.8326, 0.8394, 0.0087], ["S", 0.8324, 0.8392, 0.1434], ["Mo", 0.3331, 0.5049, 0.0767], ["S", 0.9996, 0.1734, 0.0092], ["S", 0.9997, 0.1736, 0.1438], ["Mo", 0.4985, 0.8372, 0.0769], ["S", 0.1666, 0.5063, 0.0092], ["S", 0.1668, 0.5063, 0.144], ["Mo", 0.4995, 0.3395, 0.0757], ["S", 0.1668, 0.0065, 0.0091], ["S", 0.1661, 0.0054, 0.1431], ["Mo", 0.6657, 0.6719, 0.0764], ["S", 0.3324, 0.3391, 0.0087], ["S", 0.3341, 0.3391, 0.144], ["Mo", 0.8334, 0.0062, 0.0767], ["S", 0.4987, 0.6706, 0.0096], ["S", 0.4994, 0.6711, 0.1443], ["Mo", 0.6672, 0.1733, 0.0755], ["S", 0.3334, 0.8391, 0.0091], ["S", 0.333, 0.8394, 0.1443], ["Mo", 0.8322, 0.5052, 0.0763], ["S", 0.5002, 0.173, 0.0083], ["S", 0.502, 0.174, 0.1417], ["Mo", 0.9993, 0.8392, 0.0762], ["S", 0.6664, 0.5064, 0.0084], ["S", 0.6657, 0.5058, 0.1433], ["Mo", 0.9991, 0.3398, 0.0766], ["S", 0.6645, 0.0031, 0.0105], ["S", 0.6661, 0.0063, 0.1439], ["O", 0.1782, 0.7895, 0.4815], ["Y", 0.3502, 0.627, 0.471], ["Y", 0.6103, 0.5227, 0.7513], ["Y", 0.1328, 0.4629, 0.6034], ["O", 0.6823, 0.7314, 0.8669], ["Y", 0.3696, 0.3041, 0.5032], ["O", 0.5236, 0.652, 0.4036], ["O", 0.4223, 0.3974, 0.8307], ["Y", 0.2003, 0.2215, 0.6667], ["O", 0.7539, 0.1714, 0.8975], ["O", 0.7028, 0.68, 0.3286], ["O", 0.792, 0.4518, 0.3816], ["O", 0.7655, 0.3339, 0.6514], ["Y", 0.0416, 0.2536, 0.4999], ["Y", 0.7887, 0.3702, 0.5564], ["O", 0.9954, 0.7353, 0.3755], ["Y", 0.6901, 0.2024, 0.8042], ["O", 0.493, 0.6406, 0.7685], ["O", 0.6188, 0.4148, 0.2714], ["O", 0.4973, 0.7534, 0.3011], ["O", 0.8334, 0.8346, 0.4559], ["O", 0.9986, 0.3162, 0.329], ["Y", 0.2321, 0.867, 0.6959], ["O", 0.1256, 0.3744, 0.6928], ["Y", 0.5283, 0.5361, 0.6099], ["Y", 0.6303, 0.8751, 0.7439], ["Y", 0.8793, 0.8024, 0.8222], ["Y", 0.4291, 0.0072, 0.5285], ["Y", 0.5362, 0.2442, 0.6579], ["O", 0.3675, 0.1137, 0.4681], ["O", 0.4739, 0.5408, 0.5171], ["O", 0.0034, 0.9248, 0.5543], ["O", 0.3634, 0.6009, 0.6303], ["Y", 0.6822, 0.605, 0.4775], ["O", 0.262, 0.6322, 0.8264], ["Y", 0.0041, 0.5757, 0.4361], ["Si", 0.5133, 0.2428, 0.2732], ["Y", 0.5447, 0.9811, 0.3182], ["O", 0.8572, 0.5684, 0.5046], ["O", 0.4928, 0.8429, 0.5124], ["Si", 0.6055, 0.7488, 0.348], ["Y", 0.6728, 0.9887, 0.4557], ["Y", 0.0287, 0.5688, 0.8141], ["O", 0.9936, 0.5524, 0.6012], ["O", 0.475, 0.7968, 0.9092], ["O", 0.1538, 0.4987, 0.5102], ["O", 0.5883, 0.1519, 0.2607], ["O", 0.8358, 0.0246, 0.5237], ["Si", 0.895, 0.2397, 0.385], ["O", 0.0524, 0.7505, 0.8726], ["Y", 0.8978, 0.5566, 0.6844], ["Y", 0.5993, 0.2424, 0.4173], ["O", 0.715, 0.5885, 0.6642], ["Y", 0.1612, 0.2377, 0.3547], ["O", 0.4591, 0.2243, 0.3414], ["O", 0.2082, 0.2894, 0.5717], ["O", 0.8406, 0.5838, 0.7814], ["O", 0.2823, 0.857, 0.5985], ["Y", 0.4704, 0.8281, 0.6151], ["Y", 0.3576, 0.868, 0.8505], ["O", 0.4577, 0.1148, 0.8626], ["Y", 0.8479, 0.5761, 0.3081], ["O", 0.222, 0.6394, 0.3951], ["O", 0.9667, 0.8002, 0.2653], ["O", 0.6758, 0.8913, 0.6501], ["O", 0.1886, 0.2116, 0.7684], ["Y", 0.0657, 0.7585, 0.5628], ["O", 0.3054, 0.8755, 0.3065], ["O", 0.7578, 0.1164, 0.7342], ["O", 0.1567, 0.0271, 0.3613], ["Y", 0.7917, 0.1305, 0.64], ["O", 0.312, 0.4423, 0.3188], ["O", 0.575, 0.2874, 0.7549], ["Y", 0.2635, 0.6198, 0.3113], ["Y", 0.2904, 0.5861, 0.7274], ["O", 0.9654, 0.0766, 0.6766], ["O", 0.5752, 0.9628, 0.8187], ["Si", 0.8582, 0.8892, 0.5239], ["Y", 0.6998, 0.9449, 0.8887], ["O", 0.1077, 0.6276, 0.7271], ["O", 0.3146, 0.0988, 0.6871], ["O", 0.7307, 0.1592, 0.3717], ["O", 0.0309, 0.5363, 0.2758], ["O", 0.7087, 0.9109, 0.3636], ["O", 0.2534, 0.93, 0.7871], ["O", 0.0249, 0.0693, 0.2846], ["Y", 0.195, 0.9813, 0.273], ["Y", 0.8564, 0.8452, 0.6541], ["Y", 0.5055, 0.4533, 0.348], ["O", 0.6553, 0.1659, 0.495], ["Y", 0.9814, 0.1895, 0.7665], ["Y", 0.4497, 0.6125, 0.8604], ["O", 0.9281, 0.2809, 0.5734], ["O", 0.5441, 0.4065, 0.4352], ["O", 0.9488, 0.1299, 0.4047], ["Y", 0.9232, 0.8939, 0.3649], ["O", 0.9338, 0.3413, 0.4401], ["O", 0.9254, 0.3437, 0.8104], ["O", 0.4816, 0.9762, 0.4071], ["O", 0.8807, 0.0063, 0.8302], ["O", 0.019, 0.7867, 0.6591], ["O", 0.4373, 0.3924, 0.6831], ["O", 0.7777, 0.7907, 0.7432], ["O", 0.5639, 0.0726, 0.6108], ["O", 0.228, 0.3153, 0.4408], ["O", 0.4106, 0.8186, 0.7076], ["Y", 0.3483, 0.1596, 0.7846], ["O", 0.5533, 0.3515, 0.571], ["O", 0.3632, 0.1796, 0.239], ["Y", 0.2526, 0.9092, 0.4041], ["O", 0.7376, 0.7501, 0.5594], ["H", 0.9751, 0.0926, 0.2568], ["H", 0.9937, 0.3902, 0.3056], ["H", 0.0228, 0.5187, 0.2349], ["H", 0.9133, 0.8218, 0.2383], ["H", 0.4881, 0.1675, 0.8979], ["H", 0.8509, 0.2439, 0.8929], ["H", 0.3306, 0.3599, 0.8113], ["H", 0.0311, 0.7338, 0.9132]]}, "definitions": "The barrier for holes is the channel's valence edge less the insulator's, and that for electrons is the insulator's conduction edge less the channel's. By our own rule, the glass's valence edge passes over one filled level for every 20 anions, which in oxides usually puts it 0.2 to 0.7 eV under the highest, and with nitrogen can put it further. Its conduction edge passes over up to as many empty levels that are spread over fewer than ten atoms.", "run_times": ["r²SCAN and HSE06 on the channel in our DFT code, 2 runs (3 to 12 atoms): 8 to 30 s each on 16 vCPUs (AMD EPYC, Intel Xeon).", "melt, quench and vibrations of the glass with PET-MAD, 6 runs (102 atoms): 940 to 2,115 s each on 4 vCPUs (AMD EPYC, Intel Xeon).", "r²SCAN relaxation of the glass in our DFT code, 6 runs (102 atoms): 167 to 469 s each on 16 vCPUs (AMD EPYC, Intel Xeon).", "levels of the glass in our DFT code, once with HSE06 and twice with dielectric-dependent PBE0, 6 runs (102 atoms): 212 to 444 s each on 16 vCPUs (AMD EPYC, Intel Xeon).", "melt and quench of the film with PET-MAD, 16 runs (119 atoms): 603 to 2,166 s each on 4 vCPUs (AMD EPYC, Intel Xeon).", "relaxation of the sheet on the film with PET-MAD and D3, 16 runs (155 atoms): 311 to 675 s each on 4 vCPUs (AMD EPYC).", "r²SCAN+rVV10 relaxation of the stack in our DFT code, 16 runs (155 atoms): 56 to 250 s each on 16 vCPUs (AMD EPYC, Intel Xeon)."]}